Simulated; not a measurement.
{"formula": "Mg2PdIn8", "space_group": "P4/mmm", "property": "orbital make-up of the electronic states", "method": {"name": "r²SCAN, with Löwdin's projections of the states", "program": "our DFT code", "known_error": "In our tests on 61 crystals, our DFT code and VASP agreed within 0.05 eV on a centre and 1 point on a share nine times in ten, but another choice of orbitals often changes a share by 10 to 60% of itself, and typically moves a centre by 0.1 eV, or by 0.3 for an early metal's d and 0.7 for a metal's p."}, "notes": ["Our DFT code projects the states on free atoms' orbitals, made orthogonal by Löwdin's method, and our own script averages over energy, so counts and shares are approximate.", "A shell's centre is the mean energy of the middle 80% of its filled states, over all its element's atoms, and its marks are the means around their 10% and 90% points. Its count includes its share of the bonds, so a formally empty shell has one too.", "Energies are from the Fermi level, and states are counted down to −12 eV, or −17 for In 5s and In 5p. A shell may have gaps between its marks, so its centre is a mean and needn't be a level. Weight in a distant band can pull a mark far out, and the centre too.", "Densities of states are of both spins, and are converged to about 5%, except beside narrow peaks and in dips. Those at the Fermi level are averaged over about 0.1 eV, so beside a steep edge they take in its tail.", "The rest of the states lies in shells that aren't named, such as most elements' outer s, or in no orbital, as between the atoms. Most metals' empty p shells aren't projected on, so their neighbours' counts and shares take in part of that weight.", "These states are calculated without spin–orbit coupling, which would split In 5p."], "structure": {"cell": {"a": 4.589, "c": 12.274}, "sites": [["Mg", "2g", 0, 0, 0.315], ["Pd", "1a", 0, 0, 0], ["In", "2e", 0, 0.5, 0.5], ["In", "2h", 0.5, 0.5, 0.308], ["In", "4i", 0, 0.5, 0.1293]], "relaxed_in": "r²SCAN", "starting_structure": "a calculated one from the Alexandria database"}, "values": {"filled_shells": {"Pd 4d": {"electrons_per_atom": 9.3, "centre_eV": -3.55, "lower_mark_eV": -4.8, "upper_mark_eV": -2.2}, "In 5s": {"electrons_per_atom": 1.2, "centre_eV": -5.21, "lower_mark_eV": -8.7, "upper_mark_eV": -1.1}, "In 5p": {"electrons_per_atom": 2.1, "centre_eV": -3.48, "lower_mark_eV": -7.6, "upper_mark_eV": -0.7}}, "states_at_the_fermi_level_per_eV_per_atom": 0.38, "mean_states_per_eV_per_atom_in_ranges_from_the_fermi_level": {"−1.5 to 0 eV": 0.39, "−0.3 to 0 eV": 0.39, "0 to 0.3 eV": 0.38, "0 to 1.5 eV": 0.41}, "shares_at_the_fermi_level_percent": {"In 5p": 60, "In 5s": 24, "Pd 4d": 4, "the rest": 12}, "states_at_the_fermi_level_per_eV_per_atom_of_its_element": {"Pd 4d": 0.18, "In 5s": 0.12, "In 5p": 0.31}}, "ground_state": {"method": "r²SCAN", "program": "our DFT code", "energy_above_hull_meV_per_atom": 41, "magnetic_order": "none"}, "notes_on_the_results": {"notes": ["Within 1.5 eV of the Fermi level the density of states, per eV and atom and averaged over about 0.1 eV, is highest (0.49) at +1.25 eV. Within 1.5 eV of the Fermi level it is lowest (0.35) at −0.70 eV."]}, "run_times": {"this_property": ["Our DFT code, r²SCAN single point with density of states (11 atoms, 192 k-points, 1,176-point k-mesh for the density of states): 21 s on 16 vCPUs (AMD EPYC)."]}}